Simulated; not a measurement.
{"formula": "Tl2Cu2SnS4", "space_group": "Ibam", "property": "relaxed structure and ground state", "method": {"name": "revPBE+D3", "program": "dft", "in_general": "The crystal is relaxed with density functional theory in a plane-wave PAW code, using revPBE+D3, with spin. That is revPBE, a GGA functional, with the D3(BJ) correction for dispersion forces. DFT starts from a learned potential's guess (PET-MAD or PET-OMat) where that lies near the starting structure, and from the starting structure too where the guess goes far. A few collinear magnetic orders are tried wherever a moment survives, and the relaxation keeps the starting symmetry unless such an order lowers it. All this is at 0 K, for perfectly ordered crystals, without zero-point energy, spin–orbit coupling or a Hubbard U.", "caveats": ["Spin–orbit coupling, which is left out, may narrow or close this gap. In our tests on 202 insulators with thallium, pooled over methods from PBE and r²SCAN to hybrids and G₀W₀, it took 0.15 eV off the gap in the median, and up to 1.0."]}, "caution": "Some of these results are doubtful; see the notes after them.", "structure": {"cell": {"a": 5.325, "b": 11.578, "c": 13.859}, "sites": [["Tl", "8j", 0.2397, 0.3772, 0], ["Cu", "8g", 0, 0.2726, 0.25], ["Sn", "4a", 0, 0, 0.25], ["S", "16k", 0.2364, 0.1306, 0.1477]], "relaxed_in": "revPBE+D3", "starting_structure": "a measured one from the Crystallography Open Database", "before_relaxation": {"space_group": "Ibam", "cell": {"a": 5.379, "b": 11.268, "c": 13.413}, "sites": [["Tl", "8j", 0.2345, 0.3784, 0], ["Cu", "8g", 0, 0.2809, 0.25], ["Sn", "4a", 0, 0, 0.25], ["S", "16k", 0.2309, 0.1283, 0.1415]]}}, "values": {"volume_Å3_per_atom": 23.73, "density_g_per_cm3": 6.09, "formation_energy_eV_per_atom": -0.32, "band_gap_eV": 0.34, "least_direct_gap_eV": 0.7, "magnetic_order": "none"}, "measured": ["Measured at 175 K: a = 5.379 Å, b = 11.268 Å and c = 13.413 Å (McGuire et al., Chemistry of Materials, 2005; COD 4000522). The relaxed volume is 5.1% larger. In the measured cell, the relaxed fractional coordinates put every atom within 0.10 Å of its measured place."], "notes_on_the_results": {"notes": ["Relaxed Tl₂Cu₂SnS₄: space group Ibam, 18 atoms in the primitive cell, 23.73 Å³ per atom, 6.09 g/cm³", "Neighbours: Tl has 8 S at 3.35 to 3.58 Å [TlS₈ cube]. Cu has 4 S (2 at 2.29 and 2 at 2.51 Å) and 2 Cu at 2.71 Å [CuS₄ tetrahedron, angles 98 to 121°]. Sn has 4 S at 2.43 Å [SnS₄ tetrahedron, angles 103 to 117°]. S has 2 Cu at 2.29 and 2.51 Å, 1 Sn at 2.43 Å and 4 Tl at 3.35 to 3.58 Å. The shortest Cu–Sn distance is 3.16 Å, Tl–Tl 3.82 Å, Tl–Cu 3.89 Å and Tl–Sn 3.99 Å.", "Formation energy: −0.320 eV per atom, from hcp Tl (space group P6_3/mmc), fcc Cu (space group Fm-3m), white Sn (space group I4_1/amd; revPBE+D3 puts this form 96 meV per atom lower than grey Sn) and orthorhombic S₈ (space group Fddd).", "D3's coefficients for Tl aren't steady in this crystal. As its lengths go from 85% to 102%, their change moves D3's energy by 63 meV per atom, by the program s-dftd3. In our tests of HSE06+D3, crystals in which it moved by over 8 meV per atom typically came out 2% larger in volume than in r²SCAN+rVV10, and others 3% smaller. So this cell and its energy may be false.", "Magnetism: no moments survive from a start with parallel spins.", "Band gap (revPBE+D3): 0.34 eV, indirect, from a point near k = (0.34, 0, 0) to Γ. The least direct gap is 0.70 eV, at Γ. Spin–orbit coupling, which is left out, may narrow or close this gap. In our tests on 202 insulators with thallium, pooled over methods from PBE and r²SCAN to hybrids and G₀W₀, it took 0.15 eV off the gap in the median, and up to 1.0. Here k is in the reciprocal axes of the conventional cell."], "on_the_method": {"caveats": ["D3's coefficients for Tl aren't steady in this crystal. As its lengths go from 85% to 102%, their change moves D3's energy by 63 meV per atom, by the program s-dftd3. In our tests of HSE06+D3, crystals in which it moved by over 8 meV per atom typically came out 2% larger in volume than in r²SCAN+rVV10, and others 3% smaller. So this cell and its energy may be false.", "D3's coefficients change steeply with this crystal's size, which may have given it a false cell, energy, modulus or magnetic order."]}}, "run_times": {"this_calculation": ["revPBE+D3 single point, 4 runs (18 atoms): from 11 s (45 k-points, light settings) to 27 s (96 k-points) on 4 vCPUs (Intel Xeon), summing to 79 s.", "revPBE+D3 relaxation, 2 runs (18 atoms): 6 s (96 k-points, 2 steps) and 14 s (72 k-points, 9 steps) on 16 vCPUs (AMD EPYC).", "revPBE+D3 single point with band energies (18 atoms, 72 k-points, bands at 72 k-points): 8 s on 16 vCPUs (AMD EPYC).", "revPBE+D3 single point with band energies (18 atoms, 72 k-points, bands at 11 k-points): 26 s on 4 vCPUs (Intel Xeon).", "s-dftd3, D3 dispersion energies at several volumes (18 atoms): 1 s on 4 vCPUs (AMD EPYC).", "Together these used 15 vCPU-minutes."]}}